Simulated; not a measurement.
{"formula": "EuOsGeSi", "space_group": "P2_1/m", "property": "relaxed structure and formation energy", "method": {"name": "r²SCAN", "program": "dft", "known_error": "On alloys and other crystals with few anions or none in our tests, it missed measured formation enthalpies by 0.05 eV per atom and volumes by 1.5% on average. Its competing phases and elements may have used any of our builds. Put on one zero, their energies agreed within 0.13 meV per atom in nine of ten, but about one magnetic run in fifty ended in another state."}, "notes": ["A learned potential took the relaxation's first steps, and DFT finished it. No distortion of lower symmetry was looked for, except any that an order of spins or orbitals brings, so the crystal may be unstable against one.", "The values with spin–orbit coupling rest on a further run, with no atom moved and the spins started along c. All the others leave it out.", "The hull is built from a list of measured and predicted phases of these elements, in the same method. Most of those were relaxed by a learned potential and then loosely by DFT, which in a few left the potential's cell as it was.", "In our tests the cohesive energies of 22 transition metals missed by 0.4 eV per atom on average, and a compound carries its elements' errors in proportion.", "The states at the Fermi level are averaged over about 0.1 eV.", "Our list of phases has no other structure of this formula, so none was compared.", "r²SCAN puts Eu's filled 4f levels too high, which narrows the gap of a compound of divalent Eu or closes it, and its volume can be 5% too small. It also binds trivalent Eu too weakly, by about 0.6 eV for each Eu atom beyond its usual error, in our test against measurement.", "r²SCAN can choose the wrong magnetic order in a metal."], "caution": "Some of these results are doubtful; see the notes after them.", "structure": {"cell": {"a": 4.532, "b": 4.14, "c": 8.389, "beta": 102.05}, "sites": [["Eu", "2e", 0.0893, 0.25, 0.2011], ["Os", "2e", 0.3792, 0.25, 0.6061], ["Ge", "2e", 0.4509, 0.25, 0.9028], ["Si", "2e", 0.8335, 0.25, 0.5038]], "relaxed_in": "r²SCAN", "before_relaxation": {"source": "a guess, made by putting other elements into another crystal's structure, and relaxing or resizing it with learned potentials", "space_group": "P2_1/m", "cell": {"a": 4.52, "b": 4.155, "c": 8.394, "beta": 102.55}, "sites": [["Eu", "2e", 0.0884, 0.25, 0.2019], ["Os", "2e", 0.3811, 0.25, 0.6056], ["Ge", "2e", 0.461, 0.25, 0.9036], ["Si", "2e", 0.8346, 0.25, 0.5034]]}}, "values": {"formation_energy_eV_per_atom": -0.662, "energy_above_hull_meV_per_atom": 0, "cohesive_energy_eV_per_atom": 5.37, "band_gap_eV": 0.0, "states_at_fermi_level_per_eV_per_atom": 0.64, "unenhanced_sommerfeld_coefficient_mJ_per_K2_per_mol_of_atoms": 1.5, "density_g_per_cm3": 9.56, "volume_Å3_per_atom": 19.24, "magnetic_order": "antiferromagnetic", "kind_of_order_is_decided_in_this_method": true, "net_moment_μB_per_formula_unit": 0.0, "formation_energy_with_spin_orbit_eV_per_atom": -0.66, "band_gap_with_spin_orbit_eV": 0.0, "states_at_fermi_level_with_spin_orbit_per_eV_per_atom": 0.9, "dimensions_of_bonding": 3, "is_polar": false, "nearest_neighbours_Å": {"Os–Si": 2.39, "Os–Ge": 2.44, "Eu–Si": 3.0}, "neighbours": {"Eu": "3 Si (1 at 3.00 and 2 at 3.19 Å), 6 Ge at 3.18 to 3.41 Å, 5 Os (2 at 3.33, 1 at 3.38 and 2 at 3.58 Å) and 2 Eu at 3.90 Å [1 more Si at 3.77 Å]", "Os": "4 Si (3 at 2.39 and 1 at 2.44 Å), 1 Ge at 2.44 Å, 2 Os at 3.08 Å and 3 Eu (2 at 3.33 and 1 at 3.38 Å)", "Ge": "1 Os at 2.44 Å, 2 Ge at 2.62 Å and 6 Eu at 3.18 to 3.41 Å", "Si": "4 Os (3 at 2.39 and 1 at 2.44 Å), 2 Si at 2.57 Å and 3 Eu (1 at 3.00 and 2 at 3.19 Å) [1 more Eu at 3.77 Å]"}, "shortest_distances_of_other_pairs_Å": {"Ge–Si": 3.89}, "lowest_mixture_of_other_formulas": [{"formula": "EuOs2Si2", "space_group": "I4/mmm", "share_of_atoms": 0.625, "formation_energy_eV_per_atom": -0.634, "structure_is_by_analogy": true}, {"formula": "EuGe2", "space_group": "P-3m1", "share_of_atoms": 0.375, "formation_energy_eV_per_atom": -0.608, "structure_is_from": "the Materials Project"}], "energy_above_that_mixture_meV_per_atom": -37}, "notes_on_the_results": {"notes": ["The formation energy is relative to distorted bcc Eu (antiferromagnetic in r²SCAN), hcp Os, diamond Ge and diamond Si.", "The relaxed crystal is itself among the listed phases, one built by analogy with a form of LaOsGeSi.", "Spin–orbit coupling's change in the states at the Fermi level is so large that it may come from a sharp peak in the density of states, and is then unreliable."]}, "run_times": {"relaxation_and_ground_state": ["The learned potential PET-OMat, first guess at the structure, which DFT may not use (8 atoms): 11 s on 4 vCPUs (Intel Xeon).", "r²SCAN single point, 3 runs (8 atoms, spin-polarised): from 15 s (60 k-points) to 56 s (224 k-points, light settings) on 4 vCPUs (Intel Xeon), summing to 1.9 min.", "r²SCAN single point, 13 runs (spin-polarised): from 15 s (8 atoms, 240 k-points, light settings) to 52 s (16 atoms, 126 k-points, light settings) on 16 vCPUs (Intel Xeon), summing to 5.6 min.", "r²SCAN relaxation, 2 runs (spin-polarised): 38 s (8 atoms, 240 k-points, 7 steps) and 76 s (16 atoms, 300 k-points, 6 steps) on 16 vCPUs (Intel Xeon).", "r²SCAN single point with band energies (16 atoms, 300 k-points, bands at 226 k-points, spin-polarised): 54 s on 16 vCPUs (Intel Xeon).", "r²SCAN single point with density of states (16 atoms, 72 k-points, 576-point k-mesh for the density of states, spin-polarised): 74 s on 16 vCPUs (Intel Xeon).", "r²SCAN+SOC single point with density of states (16 atoms, 72 k-points, 576-point k-mesh for the density of states): 3.7 min on 16 vCPUs (Intel Xeon).", "Together these used 3.7 vCPU-hours."]}}